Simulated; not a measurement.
{"formula": "HfZrO4", "space_group": "P-4m2", "property": "point defect", "of": {"defect": "interstitial O"}, "method": {"name": "r²SCAN supercell at one k-point, searched from several starting structures in PBEsol, corrected for its size, and set against HSE06's band edges", "program": "VASP 6.6.1, with our DFT code for the band edges and the permittivity, and pydefect 0.10.1 for the correction", "known_error": "This sort of defect wasn't checked systematically, but donors' levels deeper than 0.1 eV were 0.4 eV from measured ones on average, and anion vacancies' 0.6 eV; formation energies were 0.5 eV off for Schottky and Frenkel pairs, nearly all in halides, and a like calculation of neutral oxygen vacancies was 0.8 eV off."}, "notes": ["Charges from +4 to −2 were calculated, in a supercell of 60 atoms whose images lie 9.6 Å apart. There, at one mean-value k-point, away from Γ, VASP relaxed 23 defect structures with PBEsol, and then, with r²SCAN, the best at each charge that the defect held. A relaxation stops, often at its first step in the second functional, once it is predicted to gain under 4 meV more in the first or 8 meV in the second, and that gain is counted. One that runs out of steps may have up to 50 meV left. The size correction (after Kumagai and Oba) uses a static permittivity of 17 to 104 by axis.", "Each charge's spin was chosen in PBEsol, at a k-point that splits degenerate levels, so a higher one may be the true one. Only its likeliest places were calculated, so a lower one may have been missed. Only the nearest neighbours are listed, so longer bonds may be left out.", "The remaining notes are on the crystal's structure and ground state.", "The gap in r²SCAN is typically 20 to 30% too narrow, by our tests."], "caution": "Some of these results are doubtful; see the notes after them.", "structure": {"cell": {"a": 3.589, "c": 5.215}, "sites": [["Hf", "1a", 0, 0, 0], ["Zr", "1c", 0.5, 0.5, 0.5], ["O", "2g", 0, 0.5, 0.1951], ["O", "2g", 0, 0.5, 0.6979]], "relaxed_in": "r²SCAN", "starting_structure": "an ordered model of a disordered alloy, made by putting other elements into a structure from the Materials Project or the Crystallography Open Database and relaxing it with the learned potential PET-OMat"}, "values": {"stable_charges": null, "transition_levels": null, "formation_energy_with_fermi_level_at_valence_band_top_eV": null, "formation_energy_with_fermi_level_in_mid_gap_eV": null}, "ground_state": {"method": "r²SCAN", "program": "our DFT code", "energy_above_hull_meV_per_atom": 38, "magnetic_order": "none"}, "notes_on_the_results": {"notes": ["The band edges are HSE06's, by our DFT code, 6.0 eV apart. Aligned by the mean electrostatic potential, HSE06's valence-band top lies 0.69 eV below r²SCAN's, and its conduction-band bottom 0.43 eV above r²SCAN's, whose gap is 4.84 eV with the supercell's settings. These values leave out spin–orbit coupling, which hardly changes the ground state's gap. Unless it is said below, a deep level stays put while those edges move, so its depth changes by that edge's shift.", "The defect's levels aren't settled, since at a charge of −2 the whole cell rearranged. Started from the same rearrangement, the perfect supercell gains nothing that matters in PBEsol, so the rearrangement is the defect's own, and reaches too far for this cell.", "The study goes on without counting those runs of the defect, so none of the numbers below is settled. That leaves no calculated state at a charge of −2, though one there may be stable. It may lie far lower, so any formation energy below may be far too high, and any charge beyond those that were calculated is a guess. As the Fermi level rises through the gap, the defect's charge goes from +4 to +2, then 0, then −1. (+4/+2) lies 0.85 eV above the valence-band top and 5.10 eV below the conduction-band bottom. It takes more than one electron at once (negative U), and there the charge +3 lies 0.36 eV higher. (+2/0) lies 1.40 eV above the valence-band top and 4.56 eV below the conduction-band bottom. It takes more than one electron at once (negative U), and there the charge +1 lies 1.23 eV higher. (0/−1) lies 2.89 eV above the valence-band top and 3.06 eV below the conduction-band bottom.", "At a charge of −1, with one unpaired electron and 86% of the atoms' spin on two O, it has 3 O at 1.97 to 2.40 Å, 2 Hf at 2.08 to 2.17 Å and 1 Zr at 2.17 Å, and one O atom has moved 1.1 Å away from it. At a charge of 0, it has 1 O at 1.48 Å, and one O atom has moved 0.7 Å away from it. At a charge of +2, it has 1 O at 1.50 Å, and one O atom has moved 1.3 Å away from it. At a charge of +4, it has 2 O at 1.47 to 1.50 Å, and 2 O atoms have moved 1.2 to 1.3 Å off their sites.", "Formation energy, not settled: 2.88 eV with the Fermi level in mid-gap (−1.54 eV at the valence-band top and −0.10 eV at the conduction-band bottom), under the conditions of growth that favour the defect most, with a chemical potential, counted from the element at 0 K, of −1.10 eV for O, in equilibrium with O₂ gas at 1000 K and 1 bar. Under the conditions that favour it least, it costs 4.32 eV more. Where the energy is below zero, the defect would form until it had moved the Fermi level. These energies put the crystal 38 meV per atom above its competing phases of other formulas, so it is taken as level with them, which narrows the chemical potentials' range or fixes them.", "At a charge of 0 the defect can capture an electron from the conduction-band bottom, which frees 3.06 eV. Its luminescence isn't settled, since with the atoms held the charge of −1 didn't stay on the defect, so these numbers are only for information. The atoms then move, by 7.1 amu^½ Å in mass-weighted distance, and give 3.05 eV to phonons, so the emission peaks at 0.01 eV. Of that relaxation, 0.27 eV is the correction for the cell's size, mostly for the ions' polarisation beyond it. The motion and its forces are only those within the cell. By the forces that set off that motion, the phonons' mean energy is 8 meV, and so the Huang–Rhys factor is 384. That makes the band 0.37 eV wide at half its height in the cold, and 0.94 eV at 300 K. The two states' parabolas cross 0.00 eV up, which is the classical barrier to capture without light. Any error in HSE06's gap passes into these energies.", "At a charge of −2 at least one starting structure didn't settle, or rearranged the whole cell, and is left out.", "These further numbers aren't settled. A state at a charge of −2 isn't counted, since the whole cell rearranged. If it is counted, then by r²SCAN's own states, at +4, +3, +2, +1, 0, −1 and −2, (0/−2) lies 2.14 eV above the valence-band top. The formation energy in mid-gap is then 1.29 eV, under the conditions of growth that favour the defect most."]}, "run_times": {"this_property": ["Our DFT code, r²SCAN single point (6 atoms, 150 k-points): 4 s on 4 vCPUs (AMD EPYC).", "Our DFT code, HSE06 single point with band energies (6 atoms, 72 k-points, bands at 2 k-points): 11 s on 16 vCPUs (AMD EPYC).", "Our DFT code, r²SCAN single point with band energies (6 atoms, 256 k-points, bands at 4 k-points): 5 s on 4 vCPUs (AMD EPYC).", "Our DFT code, r²SCAN DFPT Γ-point phonons, permittivity and Born charges with their ground state (6 atoms, 150 k-points, further k-points of its own for the field's response): 18 s on 4 vCPUs (AMD EPYC).", "pydefect, finite-size charge corrections, 26 runs: 2 to 3 s each on 4 vCPUs (AMD EPYC), summing to 64 s.", "Its runs, timed or not, include those on the perfect crystal, and any on an element, but not those behind its hull of competing phases."]}}